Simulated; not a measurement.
{"material": "amorphous Zn₄₉Zr₂₈Ga₁₆Sn₇ oxide", "nominal_atomic_percent": {"Ga": 6.58, "O": 58.85, "Sn": 2.88, "Zn": 20.16, "Zr": 11.52}, "how_its_cells_were_made": "The learned potential PET-MAD-S 1.6 cooled 6 melts of about 100 atoms (starting temperature 3100 to 3800 K) at 68 to 83 K/ps, with its pressure corrected to DFT's, to 45% of their starting temperature, and then to 300 K in a few ps. VASP, in r²SCAN+rVV10 without spin, then relaxed each glass's atoms and volume at 0 K. Springs kept the hot anions from pairing. So fast a quench leaves more disorder than a real glass has, and the composition may really crystallise or unmix.", "cell": "Number 3 of 6. One cell's values scatter about the glass's.", "atoms_in_the_cell": {"Ga": 8, "O": 60, "Sn": 3, "Zn": 20, "Zr": 11}, "structure": {"method": "A learned potential's quench, last relaxed in r²SCAN+rVV10 by our DFT code.", "cubic_cell_side_angstrom": 10.687, "positions_angstrom": {"Ga": [[6.99, 6.1, 8.52], [6.37, 10.41, 7.82], [4.3, 0.99, 2.49], [9.64, 6.28, 3.61], [0.17, 6.25, 9.39], [8.2, 3.58, 9.25], [0.26, 3.48, 8.16], [4.3, 3.11, 4.74]], "O": [[5.32, 6.56, 7.89], [4.31, 3.62, 8.3], [7.1, 0.93, 10.28], [7.77, 0.3, 4.96], [0.15, 1.89, 4.64], [2.13, 0.14, 4.38], [6.24, 5.67, 2.32], [5.55, 7.44, 4.65], [0.55, 7.16, 7.78], [8.47, 8.41, 4.7], [9.72, 4.76, 9.41], [4.99, 0.66, 0.83], [3.18, 1.6, 9.59], [5.85, 1.49, 8.05], [8.41, 5.78, 4.94], [7.74, 3.22, 4.63], [10.62, 4.47, 6.44], [2.63, 0.49, 1.84], [2.2, 9.53, 9.88], [4.09, 3.44, 0.66], [1.41, 8.15, 1.8], [8.81, 2.9, 0.19], [2.79, 10.63, 7.26], [8.15, 10.01, 7.83], [0.65, 2.56, 9.89], [10.6, 9.87, 3.11], [7.37, 0.47, 2.21], [5.8, 9.42, 9.35], [3.15, 7.67, 8.38], [3.83, 6.02, 10.3], [9.21, 7.25, 2.09], [6.48, 3.75, 10.08], [2.87, 5.69, 6.28], [2.71, 8.5, 5.87], [1.44, 2.39, 7.12], [6.55, 8.54, 2.39], [2.61, 3.35, 4.11], [8.46, 9.51, 0.38], [7.4, 4.47, 7.71], [0.26, 10.6, 8.41], [0.1, 0.14, 0.73], [3.45, 5.82, 2.43], [3.34, 8.55, 3.41], [5.14, 2.48, 3.18], [9.91, 4.64, 2.77], [0.81, 5.55, 0.41], [0.35, 9.56, 5.92], [8.32, 7.19, 7.99], [4.2, 1.66, 5.86], [5.08, 10.56, 3.78], [5.63, 9.62, 6.29], [0.47, 6.93, 4.45], [9.79, 1.99, 2.26], [1.43, 2.95, 1.69], [10.29, 7.91, 10.09], [1.65, 4.72, 8.78], [4.56, 8.46, 0.84], [6.59, 6.72, 10.29], [9.21, 2.61, 7.92], [5.39, 4.35, 5.49]], "Sn": [[4.74, 7.72, 9.6], [10.26, 8.77, 1.22], [1.41, 0.67, 9.9]], "Zn": [[4.22, 7.12, 5.99], [7.48, 6.92, 1.4], [3.05, 3.93, 2.3], [3.31, 1.92, 7.62], [2.82, 9.38, 1.07], [9.45, 3.05, 3.86], [5.87, 3.3, 7.08], [2.3, 6.49, 1.05], [6.72, 4.93, 4.14], [2.48, 3.44, 10.25], [8.84, 8.73, 9.09], [9.3, 0.76, 7.86], [8.68, 4.15, 6.19], [1.02, 0.73, 6.15], [1.26, 3.42, 5.41], [8.51, 7.3, 6.18], [6.91, 1.64, 3.81], [0.95, 6.15, 6.18], [5.38, 4.96, 0.6], [9.49, 10.11, 4.89]], "Zr": [[5.3, 2.1, 10.01], [3.82, 10.34, 5.49], [1.46, 8.7, 4.11], [0.93, 1.14, 2.82], [6.35, 9.88, 0.75], [3.42, 5.41, 8.16], [8.73, 0.99, 0.85], [4.77, 7.3, 2.78], [1.64, 8.95, 7.8], [6.73, 9.33, 4.41], [10.46, 3.87, 0.95]]}}, "density": {"method": "The volume that VASP's r²SCAN+rVV10 gave after the learned potential's quench.", "known_error": "It was 4% from the measured density (root mean square) in 45 oxide glasses and dense films.", "g_per_cm3": 5.69}, "thermal_conductivity": {"method": "Calculated by the harmonic theory of Allen and Feldman, in r²SCAN+rVV10 without spin, by our plane-wave PAW DFT code. That relaxed the cell's atoms again at its volume, to 0.003 eV/Å, and found its force constants by perturbation theory, at 500 eV and Γ. They were interpolated to 4×4×4 wavevectors, with the long-ranged forces of the Born charges. A mode's diffusivity sums its couplings to the others by the heat flux, and we gave that sum's delta function a Gaussian's standard deviation of 1 meV, which is four spacings of the lower half of the modes. The modes have Bose–Einstein statistics, and the structure is frozen at every temperature. Anharmonicity, the long free paths of sound waves, any electrons' heat and a film's interfaces are left out.", "known_error": "It usually reads low, and it failed its check on films. For about 55 bulk oxide glasses at room temperature, it gave a median 0.8 of the measured value, and 0.65 to 1.1 for eight in ten. About a quarter of those were measured as diffusivities, which we multiplied by our own heat capacities. For 19 oxide and nitride films the median was 0.8 too, but that range was 0.5 to 1.6, and it predicted the changes between one laboratory's films no better than assuming none. In–Zn and In–Ga–Zn oxides read 0.45 to 0.75, and no oxide of Hf or Zr could be checked. Other temperatures are nearly unchecked, and the cold values can be much lower still, as Si₃N₄'s was at 100 K.", "at_300_k_w_per_m_k": 0.929, "along_x_y_and_z_at_300_k_w_per_m_k": [0.946, 0.948, 0.893], "by_temperature_w_per_m_k": {"100 K": 0.495, "150 K": 0.669, "200 K": 0.789, "250 K": 0.872, "300 K": 0.929, "400 K": 0.999, "500 K": 1.04, "600 K": 1.06}}, "dielectric_response": {"method": "Perturbation theory in r²SCAN+rVV10 by our DFT code, on a shifted 2×2×2 mesh, with the ions' part from the harmonic modes at Γ. One soft mode can dominate that part in a cell.", "known_error": "These weren't themselves checked against measurements. In 356 oxide cells both constants were a median 2% above those of a method in VASP, whose static constant erred by about 25% against measured oxides. That one was 1.6 to 1.8 times too high for five of nine films with much La or Zr, and only 0.4 to 0.6 of the four highest measured constants, those of Nb₂O₅, SrTa₂O₆, LaLuO₃ and a bismuth borate.", "electronic_dielectric_constant": 4.25, "static_dielectric_constant": 16.4, "mean_born_charges_e": {"Ga": 3.08, "O": -2.24, "Sn": 4.04, "Zn": 2.17, "Zr": 4.92}}, "run_times": ["r²SCAN+rVV10 relaxation, perturbation theory with a field and Allen–Feldman sums in our DFT code (102 atoms): 670 s on 16 vCPUs (AMD EPYC)."]}